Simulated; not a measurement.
{"material": "amorphous SiO₂/largely crystalline HfO₂ with an oxide layer of 75% Al and 25% Ho", "family": "dipole layers between amorphous silica and largely crystalline hafnia", "design": {"dopant": "Al", "codopant": "Ho", "share": 25}, "added_cations_1e14_per_cm2": {"Al": 5.44, "Ho": 1.81}, "method": "Learned potentials made this structure. NEP89 quenched the two films, and PET-MAD relaxed them, and then, with every mass set to 25 u, melted the middle of the stack at 5000 K, held it at 3200 K for 4.5 ps, cooled it to 1400 K in 9 ps and then to 100 K, and relaxed it. r²SCAN in our DFT code at 500 eV (PAW, Γ point, dipole correction) then relaxed it for up to 12 steps, towards 0.12 eV/Å. Atoms tagged 0 stayed where the potentials put them, and those tagged 2 moved as one body. The undoped stacks' and crystalline oxides' values were calculated beforehand in our DFT code, with the same PAW files. A threshold shift is the vacuum step of a blank, which is the same stack with a layer of HfO₂, less this stack's. The learned potential is poor for open 4f shells, so it melted Y in place of Ho, and only the DFT relaxation tells the two apart. There Ho is trivalent, with its 4f electrons held in the core, so their levels are left out of the gap.", "check_against_measurements": "This method missed its check: for six elements, differences between mean shifts were 0.32 V off, where 0.25 was allowed and predicting no change gives 0.44. That supports a large change's direction, and not its size. The other quantities are unchecked. Measured with Al alone, in other stacks: +40 mV for each 10¹⁴/cm² (Suarez-Segovia et al., IEEE Electron Device Letters), and +0.12 V for 0.56 nm of its oxide (Zheng et al., IEEE Transactions on Electron Devices, 2022). No measured shift was compared for Ho.", "limits": "There is no silicon channel, gate metal or fixed charge, and the layer was put at the interface by hand. The potentials have no explicit long-range electrostatics. PET-MAD's energies favour large dipoles more than r²SCAN's do, so it probably exaggerates differences between layers. The slab's free faces can set its gap. The melt's height is fixed by an assumed volume for each oxide, which the added thickness mostly repeats.", "note": "This is one small glass. Its step scatters from glass to glass by 0.6 to 1.2 V, depending on the layer, so only the mean of many is a prediction. A state's shares are as our DFT code divides it among the atoms, and another division would give other shares.", "caution": "Some of these results are doubtful; see the notes after them.", "zero_of_the_shifts": "The blank only adds HfO₂ to HfO₂, which should shift nothing, yet its vacuum step lies 0.26 ± 0.05 V from that of the stack with no layer, for an unknown cause. So the zero of these shifts is unsure by about that much, and those from the blank were mostly more negative than the measured ones.", "threshold_shift_of_all_cells_V": {"mean": 0.084, "standard_error": 0.072, "cells": 127, "mean_from_the_stack_with_no_layer": 0.348}, "r2SCAN": {"vacuum_step_hafnia_less_silica_eV": -1.373, "slab_gap_eV": 4.475, "highest_filled_state_shares": {"O": 0.93, "Si": 0.0, "Hf": 0.05, "Al": 0.02, "Ho": 0.0}, "lowest_empty_state_shares": {"O": 0.45, "Si": 0.0, "Hf": 0.53, "Al": 0.01, "Ho": 0.01}, "threshold_shift_V": 0.356, "largest_force_left_eV_per_angstrom": 0.091, "dopants": {"Al": {"effective_coordination_number": 4.17, "oxygen_bond_angstrom": 1.789, "share_of_its_oxygens_on_Si": 0.48, "share_of_its_oxygens_on_Hf": 0.56}, "Ho": {"effective_coordination_number": 5.69, "oxygen_bond_angstrom": 2.318, "share_of_its_oxygens_on_Si": 0.5, "share_of_its_oxygens_on_Hf": 0.5}}, "Si_O_Si_bridges": 39, "oxygens_on_one_Si": 18, "O_O_bonds": 0}, "structure_from_the_learned_potentials": {"cell_angstrom": [10.5, 10.5, 29.0], "elements": "O Si O O O Si Si Si Si O O Si O O O O Si O O O O O O Si O Si O O O O O Si O O O O Si O O Si O O Si O Si Si O O O Si Si Si Si O Si Si O Si O O O Si Si O O O O O O O O O O Hf O O O Hf Hf Hf O O O Hf O O O O Hf Hf Hf Hf O Hf Hf O O O O O Hf Hf O O O Hf Hf Hf O O O O O O O Hf O O O O O O O Hf O O Hf Hf Hf O O Hf O O O O Hf O O O O O O Hf O O Al O O O O Al Al Ho O Al O O Ho O O Al O Al", "tags": "10011101111111000001100011010111011110101011100001010001110100000111000122221112212121111111212211222121222122221112111221121212211122112211221211111111111111111111", "positions_angstrom": [[6.223, 8.81, 12.456], [4.524, 10.298, 6.034], [1.972, 4.996, 6.58], [3.456, 0.366, 9.84], [1.828, 3.939, 10.702], [5.832, 4.487, 11.754], [3.104, 3.962, 7.15], [9.656, 7.378, 12.599], [4.774, 8.852, 11.854], [8.865, 8.734, 12.797], [9.083, 4.527, 15.42], [0.454, 0.786, 13.649], [5.507, 1.332, 11.104], [6.999, 5.108, 10.825], [4.598, 0.019, 7.672], [3.506, 0.895, 5.371], [0.924, 6.164, 7.045], [7.426, 4.479, 6.427], [9.435, 8.549, 8.744], [0.618, 7.446, 13.323], [3.962, 10.168, 12.321], [1.912, 10.171, 6.975], [0.801, 6.593, 8.614], [9.848, 1.529, 6.378], [0.862, 9.038, 10.196], [8.447, 6.011, 15.047], [3.828, 8.836, 5.81], [1.787, 0.603, 14.596], [4.62, 3.964, 6.483], [3.819, 7.754, 12.655], [3.318, 6.033, 10.895], [0.033, 7.717, 9.628], [3.237, 8.404, 8.328], [7.582, 2.63, 10.302], [8.868, 7.198, 16.064], [2.836, 5.461, 13.566], [3.957, 0.907, 11.294], [7.57, 10.186, 7.627], [6.554, 3.263, 12.612], [2.565, 8.672, 6.854], [0.834, 1.315, 10.311], [9.697, 3.078, 6.785], [6.907, 1.927, 11.606], [5.26, 5.575, 12.766], [3.766, 6.166, 12.442], [2.15, 1.126, 6.254], [9.974, 0.565, 7.691], [9.91, 5.659, 6.661], [6.497, 2.114, 7.014], [3.214, 4.555, 10.218], [7.138, 0.727, 6.444], [0.141, 10.438, 10.712], [8.919, 4.444, 7.133], [8.658, 4.427, 8.751], [4.135, 9.626, 8.957], [7.37, 4.093, 9.619], [4.913, 8.836, 10.19], [3.52, 8.751, 16.39], [6.092, 4.233, 8.629], [3.011, 1.981, 12.051], [2.488, 2.455, 7.15], [8.942, 10.105, 8.509], [6.124, 3.7, 7.086], [1.508, 7.546, 6.371], [8.492, 1.073, 5.599], [7.056, 10.289, 14.709], [9.104, 0.055, 10.08], [9.907, 7.013, 10.985], [3.309, 4.565, 8.615], [6.03, 0.002, 5.498], [0.724, 1.404, 5.521], [4.589, 3.885, 10.885], [3.574, 2.656, 21.811], [5.325, 3.773, 22.093], [0.078, 5.183, 21.611], [5.318, 5.144, 23.562], [0.645, 2.338, 13.101], [0.311, 10.333, 19.304], [6.903, 5.447, 19.462], [7.077, 1.19, 23.202], [7.075, 10.433, 21.62], [8.873, 9.426, 19.802], [1.824, 10.393, 23.574], [5.475, 2.668, 18.122], [7.072, 7.907, 21.803], [5.366, 3.837, 19.998], [2.113, 1.174, 19.711], [1.528, 0.573, 17.457], [5.366, 5.991, 16.767], [1.615, 2.504, 18.244], [10.44, 5.521, 19.521], [1.917, 6.946, 14.656], [3.563, 5.184, 21.611], [8.751, 2.874, 18.361], [8.828, 3.771, 22.096], [8.821, 5.146, 23.563], [7.316, 1.717, 19.082], [3.599, 8.895, 17.954], [8.83, 10.394, 23.572], [5.325, 10.394, 23.576], [5.322, 9.024, 22.103], [3.51, 10.15, 19.49], [3.572, 10.432, 21.619], [7.77, 0.911, 12.443], [0.077, 2.656, 21.813], [3.568, 6.435, 23.196], [1.825, 3.774, 22.099], [8.798, 7.862, 17.978], [0.076, 10.434, 21.615], [0.071, 7.908, 21.806], [5.328, 2.336, 23.622], [1.817, 7.587, 23.626], [8.775, 4.141, 19.981], [5.001, 0.861, 18.835], [6.847, 6.832, 17.898], [3.576, 1.187, 23.202], [3.936, 7.2, 15.904], [7.397, 9.561, 17.641], [6.316, 1.522, 16.498], [1.828, 2.336, 23.629], [5.323, 7.584, 23.624], [8.809, 6.249, 13.469], [4.878, 1.978, 14.42], [7.07, 6.437, 23.192], [5.328, 9.162, 20.051], [7.068, 5.182, 21.607], [8.318, 0.229, 16.241], [8.823, 9.024, 22.099], [0.077, 1.185, 23.203], [10.442, 4.162, 17.923], [4.657, 5.772, 18.676], [6.869, 10.303, 19.454], [7.079, 2.658, 21.808], [8.818, 7.586, 23.623], [7.079, 4.11, 17.932], [1.752, 9.12, 19.99], [1.821, 9.024, 22.099], [3.57, 7.907, 21.812], [8.796, 2.114, 16.493], [1.933, 8.732, 15.83], [1.822, 5.144, 23.573], [8.826, 2.337, 23.629], [8.587, 6.57, 19.632], [0.071, 6.438, 23.196], [5.049, 4.036, 16.356], [9.958, 0.21, 14.862], [3.659, 4.591, 19.616], [6.834, 5.662, 15.256], [4.338, 9.86, 15.608], [10.229, 1.753, 19.064], [3.516, 3.2, 18.353], [0.898, 10.221, 16.055], [7.53, 9.759, 13.023], [2.807, 2.568, 14.362], [1.025, 5.763, 15.768], [0.203, 4.302, 16.136], [0.264, 10.383, 12.345], [9.954, 9.694, 17.26], [6.708, 3.364, 15.098], [1.829, 4.357, 19.836], [0.15, 7.107, 18.434], [1.404, 2.46, 11.434], [1.47, 3.048, 16.143], [5.48, 0.548, 15.225]]}, "structure_after_r2SCAN": {"cell_angstrom": [10.5, 10.5, 29.0], "elements": "O Si O O O Si Si Si Si O O Si O O O O Si O O O O O O Si O Si O O O O O Si O O O O Si O O Si O O Si O Si Si O O O Si Si Si Si O Si Si O Si O O O Si Si O O O O O O O O O O Hf O O O Hf Hf Hf O O O Hf O O O O Hf Hf Hf Hf O Hf Hf O O O O O Hf Hf O O O Hf Hf Hf O O O O O O O Hf O O O O O O O Hf O O Hf Hf Hf O O Hf O O O O Hf O O O O O O Hf O O Al O O O O Al Al Ho O Al O O Ho O O Al O Al", "tags": "10011101111111000001100011010111011110101011100001010001110100000111000122221112212121111111212211222121222122221112111221121212211122112211221211111111111111111111", "positions_angstrom": [[6.238, 8.782, 12.399], [4.524, 10.298, 6.034], [1.972, 4.996, 6.58], [3.43, 0.352, 9.826], [1.828, 4.026, 10.711], [5.853, 4.572, 11.733], [3.104, 3.962, 7.15], [9.657, 7.388, 12.475], [4.78, 8.873, 11.828], [8.922, 8.78, 12.639], [9.093, 4.501, 15.16], [0.521, 0.83, 13.55], [5.479, 1.42, 11.01], [7.024, 5.16, 10.795], [4.598, 0.019, 7.672], [3.506, 0.895, 5.371], [0.924, 6.164, 7.045], [7.426, 4.479, 6.427], [9.435, 8.549, 8.744], [0.602, 7.425, 13.217], [4.033, 10.222, 12.3], [1.912, 10.171, 6.975], [0.801, 6.593, 8.614], [9.848, 1.529, 6.378], [0.894, 9.07, 10.125], [8.431, 5.979, 14.83], [3.828, 8.836, 5.81], [1.859, 0.632, 14.473], [4.62, 3.964, 6.483], [3.78, 7.808, 12.613], [3.341, 6.124, 10.804], [0.063, 7.74, 9.587], [3.237, 8.404, 8.328], [7.595, 2.664, 10.289], [8.854, 7.163, 15.84], [2.855, 5.437, 13.424], [3.956, 0.936, 11.249], [7.57, 10.186, 7.627], [6.555, 3.324, 12.579], [2.565, 8.672, 6.854], [0.825, 1.378, 10.218], [9.697, 3.078, 6.785], [6.871, 1.981, 11.567], [5.295, 5.711, 12.691], [3.782, 6.223, 12.355], [2.15, 1.126, 6.254], [9.974, 0.565, 7.691], [9.91, 5.659, 6.661], [6.497, 2.114, 7.014], [3.215, 4.618, 10.207], [7.138, 0.727, 6.444], [0.183, 10.478, 10.635], [8.919, 4.444, 7.133], [8.658, 4.427, 8.751], [4.135, 9.626, 8.957], [7.37, 4.12, 9.611], [4.93, 8.851, 10.171], [3.538, 8.674, 16.17], [6.092, 4.233, 8.629], [2.984, 2.003, 11.972], [2.488, 2.455, 7.15], [8.942, 10.105, 8.509], [6.124, 3.7, 7.086], [1.508, 7.546, 6.371], [8.492, 1.073, 5.599], [7.092, 10.228, 14.561], [9.118, 0.065, 10.071], [9.935, 6.996, 10.896], [3.309, 4.565, 8.615], [6.03, 0.002, 5.498], [0.724, 1.404, 5.521], [4.582, 3.966, 10.909], [3.532, 2.561, 21.531], [5.282, 3.678, 21.813], [0.035, 5.088, 21.331], [5.275, 5.049, 23.282], [0.642, 2.386, 13.024], [0.272, 10.268, 19.092], [6.852, 5.379, 19.194], [7.035, 1.095, 22.922], [7.033, 10.338, 21.34], [8.823, 9.336, 19.561], [1.781, 10.299, 23.294], [5.432, 2.603, 17.861], [7.03, 7.812, 21.523], [5.342, 3.754, 19.728], [2.021, 1.138, 19.557], [1.646, 0.471, 17.302], [5.349, 5.907, 16.51], [1.581, 2.446, 18.043], [10.394, 5.466, 19.254], [1.907, 6.892, 14.515], [3.52, 5.089, 21.331], [8.703, 2.834, 18.103], [8.786, 3.677, 21.816], [8.779, 5.052, 23.283], [7.29, 1.655, 18.827], [3.606, 8.782, 17.732], [8.788, 10.299, 23.292], [5.283, 10.3, 23.296], [5.28, 8.93, 21.823], [3.449, 10.108, 19.208], [3.529, 10.337, 21.339], [7.723, 0.936, 12.376], [0.035, 2.562, 21.533], [3.526, 6.34, 22.916], [1.783, 3.679, 21.819], [8.755, 7.806, 17.759], [0.034, 10.339, 21.335], [0.028, 7.813, 21.526], [5.286, 2.242, 23.342], [1.775, 7.492, 23.346], [8.724, 4.069, 19.714], [4.957, 0.806, 18.589], [6.817, 6.77, 17.647], [3.534, 1.092, 22.922], [3.922, 7.123, 15.672], [7.396, 9.507, 17.405], [6.296, 1.445, 16.306], [1.785, 2.242, 23.349], [5.28, 7.489, 23.344], [8.753, 6.261, 13.262], [4.898, 1.905, 14.226], [7.027, 6.342, 22.912], [5.272, 9.106, 19.779], [7.025, 5.088, 21.327], [8.333, 0.206, 16.055], [8.78, 8.93, 21.819], [0.034, 1.091, 22.923], [10.384, 4.112, 17.675], [4.65, 5.69, 18.429], [6.807, 10.249, 19.192], [7.036, 2.563, 21.528], [8.776, 7.492, 23.343], [7.04, 4.06, 17.634], [1.721, 9.042, 19.717], [1.778, 8.93, 21.819], [3.528, 7.813, 21.532], [8.685, 2.155, 16.189], [1.953, 8.697, 15.625], [1.779, 5.05, 23.293], [8.784, 2.242, 23.349], [8.547, 6.49, 19.377], [0.028, 6.344, 22.916], [5.018, 3.953, 16.101], [10.015, 0.238, 14.739], [3.632, 4.525, 19.355], [6.837, 5.588, 15.053], [4.402, 9.749, 15.403], [10.17, 1.664, 18.726], [3.484, 3.126, 18.117], [0.949, 10.19, 15.89], [7.56, 9.753, 12.881], [2.885, 2.594, 14.23], [1.043, 5.691, 15.625], [0.19, 4.233, 15.901], [0.361, 10.415, 12.256], [9.978, 9.67, 17.062], [6.817, 3.291, 14.983], [1.797, 4.277, 19.567], [0.113, 7.058, 18.196], [1.382, 2.516, 11.357], [1.445, 2.974, 15.957], [5.493, 0.48, 15.018]]}, "notes_on_the_results": {"known_limit": "Where our DFT code holds a lanthanide's 4f shell in the core, it uses pslibrary's PAW files with an added f projector. That projector was set by agreement with VASP, so a repeat in VASP isn't wholly independent. "}, "run_times": ["melt and quench of 2 cells with the learned potential PET-MAD, 64 runs (164 atoms): 3,241 to 6,886 s each on 4 vCPUs (AMD EPYC, Intel Xeon).", "r²SCAN relaxation in our DFT code, 128 runs (164 atoms): 120 to 968 s each on 16 vCPUs (AMD EPYC, Intel Xeon).", "HSE06 single point in our DFT code, 4 runs (164 atoms): 566 to 756 s each on 16 vCPUs (AMD EPYC, Intel Xeon)."]}